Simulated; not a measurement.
{"formula": "Mg2Ga6Ge", "space_group": "Immm", "property": "orbital make-up of the electronic states", "method": {"name": "r²SCAN, with Löwdin's projections of the states", "program": "our DFT code", "known_error": "In our tests on 61 crystals, our DFT code and VASP agreed within 0.05 eV on a centre and 1 point on a share nine times in ten, but another choice of orbitals often changes a share by 10 to 60% of itself, and typically moves a centre by 0.1 eV, or by 0.3 for an early metal's d and 0.7 for a metal's p."}, "notes": ["Our DFT code projects the states on free atoms' orbitals, made orthogonal by Löwdin's method, and our own script averages over energy, so counts and shares are approximate.", "A shell's centre is the mean energy of the middle 80% of its filled states, over all its element's atoms, and its marks are the means around their 10% and 90% points. Its count includes its share of the bonds, so a formally empty shell has one too.", "Energies are from the Fermi level, and states are counted down to −17 eV. A shell may have gaps between its marks, so its centre is a mean and needn't be a level. Weight in a distant band can pull a mark far out, and the centre too.", "Densities of states are of both spins, and are converged to about 5%, except beside narrow peaks and in dips. Those at the Fermi level are averaged over about 0.1 eV, so beside a steep edge they take in its tail.", "The rest of the states lies in shells that aren't named, such as most elements' outer s, or in no orbital, as between the atoms. Most metals' empty p shells aren't projected on, so their neighbours' counts and shares take in part of that weight."], "values": {"filled_shells": {"Ga 4s": {"electrons_per_atom": 1.3, "centre_eV": -5.67, "lower_mark_eV": -10.2, "upper_mark_eV": -1.2}, "Ga 4p": {"electrons_per_atom": 2.1, "centre_eV": -4.18, "lower_mark_eV": -9.3, "upper_mark_eV": -0.8}, "Ge 4s": {"electrons_per_atom": 1.6, "centre_eV": -7.94, "lower_mark_eV": -11.3, "upper_mark_eV": -2.0}, "Ge 4p": {"electrons_per_atom": 2.9, "centre_eV": -3.62, "lower_mark_eV": -7.8, "upper_mark_eV": -0.8}}, "states_at_the_fermi_level_per_eV_per_atom": 0.33, "mean_states_per_eV_per_atom_in_ranges_from_the_fermi_level": {"−1.5 to 0 eV": 0.33, "−0.3 to 0 eV": 0.34, "0 to 0.3 eV": 0.35, "0 to 1.5 eV": 0.4}, "shares_at_the_fermi_level_percent": {"Ga 4p": 53, "Ga 4s": 21, "Ge 4p": 11, "Ge 4s": 2, "the rest": 12}, "states_at_the_fermi_level_per_eV_per_atom_of_its_element": {"Ga 4s": 0.11, "Ga 4p": 0.26, "Ge 4s": 0.067, "Ge 4p": 0.33}}, "structure": {"cell": {"a": 2.975, "b": 8.392, "c": 13.203}, "sites": [["Mg", "4g", 0, 0.3001, 0], ["Ga", "4i", 0, 0, 0.3529], ["Ga", "8l", 0, 0.3368, 0.3162], ["Ge", "2b", 0, 0.5, 0.5]], "relaxed_in": "r²SCAN", "starting_structure": "a calculated one from the Alexandria database"}, "ground_state": {"method": "r²SCAN", "program": "our DFT code", "energy_above_hull_meV_per_atom": 161, "magnetic_order": "none"}, "notes_on_the_results": {"notes": ["Within 1.5 eV of the Fermi level the density of states, per eV and atom and averaged over about 0.1 eV, is highest (0.45) at +1.10 eV. Within 1.5 eV of the Fermi level it is lowest (0.31) at −0.90 eV."]}, "run_times": {"this_property": ["Our DFT code, r²SCAN single point with density of states (9 atoms, 13×13×13 k-mesh, 23×23×23 k-mesh for the density of states): 1.8 min on 16 vCPUs (AMD EPYC)."]}}